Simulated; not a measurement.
{"series": "Crystals of M(C6H10NO2)2(OtBu)2 (C6H10NO2 is CC([O-])=CC(=O)N(C)C; OtBu is CC(C)(C)[O-])", "what_changes": "the metal M, or the crystal's form", "about": "These values are gathered from the members' own records, and the series may have further members that aren't given here. A pair of members is compared in the methods that have both. The methods disagree on it if two put it in opposite orders, each by more than any stated margin, and it's otherwise too close to tell if one is within that margin. Signs are counted likewise. A percentage is null where the mean size is within the margin. Agreement between methods doesn't show that they're right.", "quantities": [{"quantity": "the static energy of sublimation, in kJ/mol", "methods_and_checks": ["Plane-wave PAW DFT in VASP 6.6.1, at 520 eV, without spin–orbit coupling. rev-vdW-DF2 relaxed the crystal, with its cell and in its starting symmetry unless a mode at Γ proved clearly unstable, and the free molecule. r²SCAN-D4, r²SCAN+rVV10 and, in all but the dearest crystals, PBE0-D4 are single points on those structures. The compound is taken to stay this crystal and to evaporate whole: melting, other crystal forms, the loss of a ligand and decomposition weren't calculated, so a value doesn't show that it can be sublimed. In a check against measurements, rev-vdW-DF2 met our marks for enthalpies and temperatures, but missed our mark for changes between like compounds. They're mostly halides, carbonyls, cyclopentadienyls and β-diketonates, with no amide or alkoxide. Some vibrations, single points and gases' shapes were redone after its first scores. On 69 measured crystals the enthalpy's mean error was 13% in rev-vdW-DF2, 13% in r²SCAN-D4, 19% in r²SCAN+rVV10 and 11% in PBE0-D4, with biases of +8%, +3%, +17% and +3%. Part of that is the measurements', as two of one compound differ by 13% on average, in the 39 that have several. In rev-vdW-DF2 the change between 92 like pairs was off by 14 kJ/mol (81% of its mean size), with the right sign in 40 of the 53 changes of 10 kJ/mol or more. On 29, the kelvins at which a measured pressure is reached were off by 8%, 12%, 8% and 12%, in that order of methods, and the pressures by a mean 1.0, 1.6, 1.0 and 1.7 powers of ten. For the 16 metal-organics, hypothetical packings included, log10 of the calculated pressure over the measured one averaged +1.2, +1.9, +0.1 and +2.4, and 9 M(acac)3's entropies of sublimation were 12 to 20% too high, which r²SCAN+rVV10's high enthalpies offset. Hypothetical packings were off by 24% in 25 enthalpies and 15% in 6 temperatures, in rev-vdW-DF2. The worst temperature, ZrBr4's, was off by -44%."], "members": [{"member": "Ti(C6H10NO2)2(OtBu)2 in C2/c, COD 4072500", "rev-vdW-DF2": 155.0, "r²SCAN-D4": 140.0, "r²SCAN+rVV10": 162.5, "PBE0-D4": 130.8}, {"member": "Zr(C6H10NO2)2(OtBu)2 in C2/c, hypothetical, packed as its analogue in COD 4072500", "note": "Free Zr(C6H10NO2)2(OtBu)2 has 2 modes under 15 cm⁻¹ in size. Unless it's only a group's turning, such a mode swings too far in the harmonic model, and each may overstate the pressure two to four times.", "rev-vdW-DF2": 156.0, "r²SCAN-D4": 142.8, "r²SCAN+rVV10": 163.3, "PBE0-D4": 135.7}, {"member": "Hf(C6H10NO2)2(OtBu)2 in C2/c, hypothetical, packed as its analogue in COD 4072500", "note": "Free Hf(C6H10NO2)2(OtBu)2 has 1 mode under 15 cm⁻¹ in size. Unless it's only a group's turning, such a mode swings too far in the harmonic model, and each may overstate the pressure two to four times.", "rev-vdW-DF2": 158.1, "r²SCAN-D4": 141.9, "r²SCAN+rVV10": 165.3, "PBE0-D4": 133.1}], "agreement": {"margin": 2.0, "all methods": {"on_each_member's_sign": {"agree": 3, "disagree": 0}, "on_each_pair's_order": {"agree": 0, "disagree": 1, "too_close_to_tell": 2}}, "r²SCAN-D4 against rev-vdW-DF2": {"on_each_member's_sign": {"agree": 3, "disagree": 0}, "on_each_pair's_order": {"agree": 0, "disagree": 0, "too_close_to_tell": 3}, "mean_difference": -14.8, "mean_absolute_difference_as_percent_of_the_mean_size": 9.5, "mean_absolute_difference_in_changes_between_members_as_percent_of_their_mean_size": 96.8}, "r²SCAN+rVV10 against rev-vdW-DF2": {"on_each_member's_sign": {"agree": 3, "disagree": 0}, "on_each_pair's_order": {"agree": 1, "disagree": 0, "too_close_to_tell": 2}, "mean_difference": 7.33, "mean_absolute_difference_as_percent_of_the_mean_size": 4.7, "mean_absolute_difference_in_changes_between_members_as_percent_of_their_mean_size": 9.7}, "PBE0-D4 against rev-vdW-DF2": {"on_each_member's_sign": {"agree": 3, "disagree": 0}, "on_each_pair's_order": {"agree": 1, "disagree": 1, "too_close_to_tell": 1}, "mean_difference": -23.2, "mean_absolute_difference_as_percent_of_the_mean_size": 14.8, "mean_absolute_difference_in_changes_between_members_as_percent_of_their_mean_size": 151.6}}}, {"quantity": "the temperature at which the crystal's vapour pressure is 133 Pa, in K", "methods_and_checks": ["Plane-wave PAW DFT in VASP 6.6.1, at 520 eV, without spin–orbit coupling. rev-vdW-DF2 relaxed the crystal, with its cell and in its starting symmetry unless a mode at Γ proved clearly unstable, and the free molecule. r²SCAN-D4, r²SCAN+rVV10 and, in all but the dearest crystals, PBE0-D4 are single points on those structures. The compound is taken to stay this crystal and to evaporate whole: melting, other crystal forms, the loss of a ligand and decomposition weren't calculated, so a value doesn't show that it can be sublimed. Every method shares rev-vdW-DF2's harmonic vibrations. The crystal has no thermal expansion or disorder, which overstates the entropy of sublimation and the pressure. The gas is ideal, with one conformer and any mirror image. Above its melting point the real pressure is the liquid's, which is lower. In a check against measurements, rev-vdW-DF2 met our marks for enthalpies and temperatures, but missed our mark for changes between like compounds. They're mostly halides, carbonyls, cyclopentadienyls and β-diketonates, with no amide or alkoxide. Some vibrations, single points and gases' shapes were redone after its first scores. On 69 measured crystals the enthalpy's mean error was 13% in rev-vdW-DF2, 13% in r²SCAN-D4, 19% in r²SCAN+rVV10 and 11% in PBE0-D4, with biases of +8%, +3%, +17% and +3%. Part of that is the measurements', as two of one compound differ by 13% on average, in the 39 that have several. In rev-vdW-DF2 the change between 92 like pairs was off by 14 kJ/mol (81% of its mean size), with the right sign in 40 of the 53 changes of 10 kJ/mol or more. On 29, the kelvins at which a measured pressure is reached were off by 8%, 12%, 8% and 12%, in that order of methods, and the pressures by a mean 1.0, 1.6, 1.0 and 1.7 powers of ten. For the 16 metal-organics, hypothetical packings included, log10 of the calculated pressure over the measured one averaged +1.2, +1.9, +0.1 and +2.4, and 9 M(acac)3's entropies of sublimation were 12 to 20% too high, which r²SCAN+rVV10's high enthalpies offset. Hypothetical packings were off by 24% in 25 enthalpies and 15% in 6 temperatures, in rev-vdW-DF2. The worst temperature, ZrBr4's, was off by -44%."], "members": [{"member": "Ti(C6H10NO2)2(OtBu)2 in C2/c, COD 4072500", "rev-vdW-DF2": 429.0, "r²SCAN-D4": 385.0, "r²SCAN+rVV10": 450.0, "PBE0-D4": 359.0}, {"member": "Zr(C6H10NO2)2(OtBu)2 in C2/c, hypothetical, packed as its analogue in COD 4072500", "note": "Free Zr(C6H10NO2)2(OtBu)2 has 2 modes under 15 cm⁻¹ in size. Unless it's only a group's turning, such a mode swings too far in the harmonic model, and each may overstate the pressure two to four times.", "rev-vdW-DF2": 401.0, "r²SCAN-D4": 365.0, "r²SCAN+rVV10": 420.0, "PBE0-D4": 346.0}, {"member": "Hf(C6H10NO2)2(OtBu)2 in C2/c, hypothetical, packed as its analogue in COD 4072500", "note": "Free Hf(C6H10NO2)2(OtBu)2 has 1 mode under 15 cm⁻¹ in size. Unless it's only a group's turning, such a mode swings too far in the harmonic model, and each may overstate the pressure two to four times.", "rev-vdW-DF2": 409.0, "r²SCAN-D4": 365.0, "r²SCAN+rVV10": 428.0, "PBE0-D4": 342.0}], "agreement": {"margin": 5.0, "all methods": {"on_each_member's_sign": {"agree": 3, "disagree": 0}, "on_each_pair's_order": {"agree": 2, "disagree": 0, "too_close_to_tell": 1}}, "r²SCAN-D4 against rev-vdW-DF2": {"on_each_member's_sign": {"agree": 3, "disagree": 0}, "on_each_pair's_order": {"agree": 2, "disagree": 0, "too_close_to_tell": 1}, "mean_difference": -41.3, "mean_absolute_difference_as_percent_of_the_mean_size": 10.0, "mean_absolute_difference_in_changes_between_members_as_percent_of_their_mean_size": 28.6}, "r²SCAN+rVV10 against rev-vdW-DF2": {"on_each_member's_sign": {"agree": 3, "disagree": 0}, "on_each_pair's_order": {"agree": 3, "disagree": 0}, "mean_difference": 19.7, "mean_absolute_difference_as_percent_of_the_mean_size": 4.8, "mean_absolute_difference_in_changes_between_members_as_percent_of_their_mean_size": 7.1}, "PBE0-D4 against rev-vdW-DF2": {"on_each_member's_sign": {"agree": 3, "disagree": 0}, "on_each_pair's_order": {"agree": 2, "disagree": 0, "too_close_to_tell": 1}, "mean_difference": -64.0, "mean_absolute_difference_as_percent_of_the_mean_size": 15.5, "mean_absolute_difference_in_changes_between_members_as_percent_of_their_mean_size": 53.6}}}]}